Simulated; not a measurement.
{"material": "amorphous Sc₀.₈Si₀.₂O₁.₆ on Ge", "family": "amorphous insulators on silicon, germanium and other cubic channels", "design": {"channel": "Ge", "host": "Sc", "guest": "Si", "share": 0.2, "nitrogen": 0}, "what": "one periodic stack of amorphous Sc₀.₈Si₀.₂O₁.₆ and Ge(001), with two interfaces", "formula": "Sc40Ge88O96Si10", "method": "A stack is periodic, with two abrupt interfaces on Ge(001), and has no native oxide, interlayer, hydrogen or fixed charge. The insulator has just enough extra anions to take the electrons of the faces' cut bonds. The insulator was melted and quenched between the faces by the learned potential PET-MAD, with every mass set to 25 u, under restraints that keep the channel whole, its back bonds free of anions, the anions apart and the film unpolarised. Then r²SCAN relaxed it for up to about eight steps at one k-point, with the channel's inner planes held, and lined up the two sides by the potentials at their atoms. The insulator's edges are medians over 6 cells of the glass alone, which PET-MAD quenched and r²SCAN relaxed. They are from PBE0 with 1/ε∞ of exact exchange, in one snapshot of PET-MAD's zero-point and 300 K vibrations. The channel's edges are HSE06's at r²SCAN's lattice, with the valence edge raised as spin–orbit coupling raises r²SCAN's. The code is our DFT code, but for the channel's lattice and spin–orbit shift and the glass's ε∞, which are VASP's.", "check_against_measurements": {"summary": "This method failed its check, against internal photoemission from one group on 12 channels and photoemission from seven groups on silicon. Between channels, a change in the insulator's conduction edge over the channel's valence edge was 0.68 eV off (root mean square), where 0.5 was allowed and predicting no change gives 0.70. A change of insulator was 0.69 eV off for electrons, against 0.64, and 0.87 for holes, against 0.92. Without silica, both were about twice as far off as predicting no change. Against internal photoemission, the conduction edges of insulators other than silica lay 0.5 eV too low on silicon, on average, and 0.5 eV too high on germanium. Barriers for holes were 0.7 eV too high on average, and Al₂O₃'s and HfO₂'s on silicon 0.9 to 2.3 eV too high. Nine of the alloy channels weren't compared, SiGe among them. The channel's gap, which the barrier for electrons subtracts, is unchecked, as are the density, the permittivity and the bonds.", "properties": {}}, "caveats": ["The potential feels no long-range field, and it sets where the ions near the interface end up, and so the interface's dipole. Melting eight pairs again in r²SCAN moved their mean barriers by up to 0.7 eV, and the standard errors leave that out.", "A stack has a gap if r²SCAN gives it over 0.3 eV at its one k-point. The others are averaged in, and the mean is unsound if they are the majority.", "By our own rule, a cell is partly crystallised if its cations' strongest Bragg peak is over half a perfect crystal's. Glassy ones have 0.15 to 0.4 of it, and some lie between.", "The hybrid's gaps of these glasses can miss those of real films by about 2 eV either way. Silica's is 9.9 eV against a measured 8.9 (Afanas'ev and Stesmans, 2000)."], "this_stack": {"electron_barrier_ev": 3.143, "hole_barrier_ev": 2.727, "r2scan_gap_at_one_k_point_ev": 0.871}, "mean_of_all_stacks": {"electron_barrier_ev": 3.012, "hole_barrier_ev": 2.857, "percent_with_a_gap": 80.0}, "partly_crystallised": false, "strongest_bragg_peak_of_the_cations": 0.249, "mean_atom_of_the_channel_faces": {"bonds_to_insulator_anions": 2.0, "bonds_to_insulator_cations": 0.0, "bonds_along_the_face": 0.0, "share_with_under_four_bonds": 0.0}, "largest_force_left_ev_angstrom": 0.084, "quench_ps": 13.8, "structure_from_learned_potential": {"lattice_angstrom": [[11.361, 0.0, 0.0], [0.0, 11.361, 0.0], [0.0, 0.0, 31.448]], "sites_fractional": [["Ge", 0.0148, 0.0277, 0.4503], ["Ge", 0.237, 0.2268, 0.4592], ["Ge", 0.0539, 0.514, 0.4505], ["Ge", 0.2538, 0.7409, 0.4478], ["Ge", 0.5393, 0.0223, 0.4574], ["Ge", 0.7474, 0.2377, 0.4532], ["Ge", 0.504, 0.5288, 0.4579], ["Ge", 0.7383, 0.7111, 0.4529], ["Ge", 0.1484, 0.3693, 0.4059], ["Ge", 0.3852, 0.1245, 0.4131], ["Ge", 0.1262, 0.8797, 0.4086], ["Ge", 0.3892, 0.6318, 0.4026], ["Ge", 0.6183, 0.378, 0.4138], ["Ge", 0.8803, 0.135, 0.4037], ["Ge", 0.636, 0.8732, 0.4108], ["Ge", 0.8877, 0.6119, 0.409], ["Ge", 0.0078, 0.2583, 0.3611], ["Ge", 0.2565, 0.0028, 0.3643], ["Ge", 0.0003, 0.7512, 0.3633], ["Ge", 0.2598, 0.5033, 0.3606], ["Ge", 0.4993, 0.2527, 0.3647], ["Ge", 0.7549, 0.0003, 0.3627], ["Ge", 0.5101, 0.7604, 0.3609], ["Ge", 0.7497, 0.4952, 0.3645], ["Ge", 0.125, 0.125, 0.3161], ["Ge", 0.375, 0.375, 0.3161], ["Ge", 0.125, 0.625, 0.3161], ["Ge", 0.375, 0.875, 0.3161], ["Ge", 0.625, 0.125, 0.3161], ["Ge", 0.875, 0.375, 0.3161], ["Ge", 0.625, 0.625, 0.3161], ["Ge", 0.875, 0.875, 0.3161], ["Ge", 0.0, 0.0, 0.2709], ["Ge", 0.25, 0.25, 0.2709], ["Ge", 0.0, 0.5, 0.2709], ["Ge", 0.25, 0.75, 0.2709], ["Ge", 0.5, 0.0, 0.2709], ["Ge", 0.75, 0.25, 0.2709], ["Ge", 0.5, 0.5, 0.2709], ["Ge", 0.75, 0.75, 0.2709], ["Ge", 0.125, 0.375, 0.2258], ["Ge", 0.375, 0.125, 0.2258], ["Ge", 0.125, 0.875, 0.2258], ["Ge", 0.375, 0.625, 0.2258], ["Ge", 0.625, 0.375, 0.2258], ["Ge", 0.875, 0.125, 0.2258], ["Ge", 0.625, 0.875, 0.2258], ["Ge", 0.875, 0.625, 0.2258], ["Ge", 0.0, 0.25, 0.1806], ["Ge", 0.25, 0.0, 0.1806], ["Ge", 0.0, 0.75, 0.1806], ["Ge", 0.25, 0.5, 0.1806], ["Ge", 0.5, 0.25, 0.1806], ["Ge", 0.75, 0.0, 0.1806], ["Ge", 0.5, 0.75, 0.1806], ["Ge", 0.75, 0.5, 0.1806], ["Ge", 0.125, 0.125, 0.1355], ["Ge", 0.375, 0.375, 0.1355], ["Ge", 0.125, 0.625, 0.1355], ["Ge", 0.375, 0.875, 0.1355], ["Ge", 0.625, 0.125, 0.1355], ["Ge", 0.875, 0.375, 0.1355], ["Ge", 0.625, 0.625, 0.1355], ["Ge", 0.875, 0.875, 0.1355], ["Ge", 0.9928, 0.0043, 0.0874], ["Ge", 0.2491, 0.2537, 0.089], ["Ge", 0.0031, 0.5002, 0.0909], ["Ge", 0.2509, 0.7488, 0.091], ["Ge", 0.5075, 0.9926, 0.0908], ["Ge", 0.7491, 0.2454, 0.0865], ["Ge", 0.4994, 0.4994, 0.0859], ["Ge", 0.7454, 0.7517, 0.0871], ["Ge", 0.1292, 0.3861, 0.0423], ["Ge", 0.3773, 0.1166, 0.0514], ["Ge", 0.1223, 0.8716, 0.0488], ["Ge", 0.3738, 0.635, 0.041], ["Ge", 0.6178, 0.3635, 0.0398], ["Ge", 0.865, 0.1179, 0.0349], ["Ge", 0.6152, 0.8702, 0.0375], ["Ge", 0.8743, 0.6194, 0.0469], ["Ge", 0.9872, 0.2752, 0.999], ["Ge", 0.2587, 0.9879, 0.0079], ["Ge", 0.0015, 0.7463, 0.0037], ["Ge", 0.2282, 0.5425, 0.9936], ["Ge", 0.4924, 0.2174, 0.9978], ["Ge", 0.707, 0.0071, 0.9838], ["Ge", 0.4584, 0.7772, 0.9882], ["Ge", 0.769, 0.478, 0.0017], ["O", 0.2816, 0.5519, 0.9404], ["O", 0.4904, 0.7365, 0.6521], ["O", 0.4672, 0.7435, 0.7445], ["O", 0.8098, 0.733, 0.502], ["O", 0.4874, 0.9319, 0.6003], ["O", 0.4803, 0.9691, 0.5042], ["Sc", 0.1634, 0.4629, 0.6357], ["Sc", 0.8386, 0.2459, 0.7647], ["Sc", 0.2995, 0.311, 0.5691], ["O", 0.7072, 0.5694, 0.9629], ["O", 0.2118, 0.7709, 0.7131], ["O", 0.5927, 0.1467, 0.6519], ["O", 0.3359, 0.149, 0.6038], ["Sc", 0.1567, 0.7489, 0.6518], ["O", 0.5073, 0.2308, 0.7323], ["O", 0.1045, 0.644, 0.9759], ["O", 0.8451, 0.713, 0.5869], ["Sc", 0.4887, 0.1452, 0.9042], ["O", 0.7128, 0.9364, 0.9326], ["Sc", 0.6161, 0.4027, 0.8393], ["O", 0.8849, 0.2033, 0.8874], ["O", 0.3909, 0.4827, 0.7348], ["Sc", 0.5819, 0.839, 0.8954], ["O", 0.3604, 0.7083, 0.5741], ["O", 0.3522, 0.8906, 0.9774], ["Sc", 0.4062, 0.348, 0.6969], ["O", 0.8941, 0.9289, 0.7379], ["O", 0.9738, 0.5764, 0.8135], ["Si", 0.9855, 0.3661, 0.7077], ["O", 0.0747, 0.4843, 0.8873], ["Si", 0.5732, 0.3995, 0.6044], ["O", 0.63, 0.9452, 0.7521], ["O", 0.8841, 0.1156, 0.8031], ["O", 0.9367, 0.8249, 0.963], ["O", 0.4726, 0.3191, 0.8085], ["O", 0.2958, 0.4304, 0.8656], ["Sc", 0.2959, 0.9362, 0.7119], ["O", 0.3016, 0.2727, 0.7595], ["Sc", 0.6943, 0.9034, 0.5958], ["O", 0.2494, 0.6301, 0.7816], ["Si", 0.238, 0.7425, 0.8165], ["O", 0.1485, 0.9862, 0.7349], ["Sc", 0.4198, 0.5937, 0.6175], ["O", 0.2934, 0.874, 0.6464], ["Sc", 0.611, 0.8074, 0.7093], ["O", 0.1483, 0.0358, 0.8898], ["Si", 0.9626, 0.6265, 0.5825], ["O", 0.1879, 0.0882, 0.9763], ["O", 0.8702, 0.1018, 0.6454], ["Si", 0.4367, 0.8683, 0.6432], ["Si", 0.428, 0.2188, 0.7759], ["Sc", 0.4543, 0.8325, 0.542], ["O", 0.7413, 0.1789, 0.7184], ["O", 0.2545, 0.6855, 0.8646], ["O", 0.665, 0.1117, 0.4744], ["O", 0.9845, 0.6636, 0.7369], ["O", 0.8225, 0.2693, 0.5005], ["Sc", 0.8143, 0.0945, 0.5365], ["O", 0.8506, 0.943, 0.5707], ["O", 0.6934, 0.5346, 0.8046], ["Sc", 0.0035, 0.2044, 0.622], ["Sc", 0.339, 0.4442, 0.7979], ["O", 0.6957, 0.6862, 0.7409], ["O", 0.9055, 0.9514, 0.8604], ["Sc", 0.7454, 0.1634, 0.8524], ["O", 0.1032, 0.3412, 0.59], ["O", 0.0955, 0.7787, 0.8084], ["Sc", 0.8628, 0.8393, 0.9066], ["O", 0.9277, 0.194, 0.5659], ["O", 0.122, 0.125, 0.4723], ["Sc", 0.5202, 0.1299, 0.5961], ["Sc", 0.8776, 0.947, 0.6753], ["O", 0.9268, 0.3314, 0.6624], ["Sc", 0.7119, 0.6321, 0.5517], ["Sc", 0.405, 0.567, 0.8879], ["Sc", 0.2034, 0.1779, 0.9227], ["O", 0.2818, 0.2742, 0.5091], ["O", 0.2903, 0.4871, 0.5828], ["O", 0.6178, 0.7765, 0.5569], ["Sc", 0.0124, 0.0994, 0.8544], ["O", 0.0509, 0.6028, 0.623], ["O", 0.8757, 0.3807, 0.9758], ["Sc", 0.1591, 0.1534, 0.7525], ["O", 0.133, 0.1132, 0.6431], ["Sc", 0.082, 0.5421, 0.763], ["Sc", 0.8262, 0.6002, 0.7684], ["Sc", 0.1326, 0.6351, 0.9091], ["Sc", 0.9556, 0.3569, 0.5416], ["O", 0.1023, 0.2732, 0.8712], ["Sc", 0.927, 0.8293, 0.5343], ["O", 0.8594, 0.766, 0.8081], ["O", 0.5673, 0.7833, 0.8349], ["O", 0.6315, 0.6115, 0.4797], ["O", 0.2694, 0.3115, 0.6548], ["O", 0.1525, 0.4176, 0.8055], ["Si", 0.7094, 0.5701, 0.9104], ["O", 0.9333, 0.9771, 0.4946], ["O", 0.4737, 0.9752, 0.8761], ["O", 0.4032, 0.2407, 0.9533], ["O", 0.733, 0.2951, 0.8102], ["O", 0.3133, 0.861, 0.8102], ["O", 0.5913, 0.1133, 0.9694], ["Si", 0.1573, 0.3982, 0.8571], ["O", 0.0194, 0.8418, 0.6693], ["O", 0.897, 0.4289, 0.7425], ["Sc", 0.7572, 0.229, 0.6571], ["O", 0.4564, 0.5521, 0.8253], ["O", 0.0587, 0.276, 0.9497], ["Si", 0.9766, 0.712, 0.8296], ["O", 0.8925, 0.5117, 0.5632], ["O", 0.043, 0.4312, 0.4963], ["O", 0.8039, 0.4736, 0.8937], ["O", 0.6641, 0.0673, 0.5687], ["O", 0.6986, 0.3431, 0.6137], ["O", 0.0484, 0.7027, 0.55], ["O", 0.1013, 0.4491, 0.7025], ["O", 0.2775, 0.5983, 0.6591], ["O", 0.1493, 0.0994, 0.8102], ["Sc", 0.0426, 0.8319, 0.7361], ["O", 0.6079, 0.2463, 0.8791], ["Si", 0.2628, 0.1639, 0.6485], ["Sc", 0.3411, 0.6476, 0.7213], ["O", 0.0144, 0.2429, 0.7333], ["O", 0.6774, 0.0073, 0.8323], ["Sc", 0.5278, 0.9421, 0.81], ["O", 0.5826, 0.5304, 0.5817], ["O", 0.5793, 0.5221, 0.8941], ["O", 0.4861, 0.7344, 0.9346], ["O", 0.4173, 0.0816, 0.7893], ["O", 0.1621, 0.6216, 0.4697], ["O", 0.3342, 0.1679, 0.878], ["Sc", 0.5887, 0.0831, 0.7115], ["Sc", 0.938, 0.3574, 0.907], ["O", 0.494, 0.4332, 0.6476], ["O", 0.9942, 0.7225, 0.8809], ["O", 0.4781, 0.9398, 0.6864], ["O", 0.7314, 0.7103, 0.8984], ["Sc", 0.8184, 0.9456, 0.7987], ["O", 0.3157, 0.1134, 0.6927], ["O", 0.7171, 0.8842, 0.6596], ["Sc", 0.2755, 0.6078, 0.531], ["Sc", 0.5707, 0.6559, 0.7919], ["Sc", 0.2782, 0.0272, 0.8465], ["O", 0.4038, 0.5224, 0.4998], ["O", 0.4899, 0.3063, 0.5772], ["O", 0.3227, 0.7674, 0.4972]]}, "structure_after_r2scan": {"lattice_angstrom": [[11.361, 0.0, 0.0], [0.0, 11.361, 0.0], [0.0, 0.0, 31.448]], "sites_fractional": [["Ge", 0.0091, 0.0326, 0.4497], ["Ge", 0.2338, 0.2235, 0.4515], ["Ge", 0.0425, 0.5112, 0.4526], ["Ge", 0.243, 0.7391, 0.4456], ["Ge", 0.53, 0.0228, 0.4552], ["Ge", 0.7391, 0.237, 0.4512], ["Ge", 0.4955, 0.5252, 0.4587], ["Ge", 0.7283, 0.7114, 0.4525], ["Ge", 0.1369, 0.3716, 0.4055], ["Ge", 0.3813, 0.1205, 0.4087], ["Ge", 0.1177, 0.8807, 0.4086], ["Ge", 0.381, 0.629, 0.403], ["Ge", 0.6121, 0.3777, 0.4133], ["Ge", 0.8742, 0.1354, 0.4027], ["Ge", 0.6284, 0.8717, 0.4108], ["Ge", 0.8803, 0.6125, 0.4101], ["Ge", 0.004, 0.2562, 0.3598], ["Ge", 0.2521, 0.9982, 0.3626], ["Ge", 0.9965, 0.7486, 0.3631], ["Ge", 0.2549, 0.4996, 0.36], ["Ge", 0.4978, 0.2515, 0.3628], ["Ge", 0.7512, 0.9973, 0.362], ["Ge", 0.5059, 0.7561, 0.3607], ["Ge", 0.7474, 0.4943, 0.364], ["Ge", 0.125, 0.125, 0.3161], ["Ge", 0.375, 0.375, 0.3161], ["Ge", 0.125, 0.625, 0.3161], ["Ge", 0.375, 0.875, 0.3161], ["Ge", 0.625, 0.125, 0.3161], ["Ge", 0.875, 0.375, 0.3161], ["Ge", 0.625, 0.625, 0.3161], ["Ge", 0.875, 0.875, 0.3161], ["Ge", 0.0, 0.0, 0.2709], ["Ge", 0.25, 0.25, 0.2709], ["Ge", 0.0, 0.5, 0.2709], ["Ge", 0.25, 0.75, 0.2709], ["Ge", 0.5, 0.0, 0.2709], ["Ge", 0.75, 0.25, 0.2709], ["Ge", 0.5, 0.5, 0.2709], ["Ge", 0.75, 0.75, 0.2709], ["Ge", 0.125, 0.375, 0.2258], ["Ge", 0.375, 0.125, 0.2258], ["Ge", 0.125, 0.875, 0.2258], ["Ge", 0.375, 0.625, 0.2258], ["Ge", 0.625, 0.375, 0.2258], ["Ge", 0.875, 0.125, 0.2258], ["Ge", 0.625, 0.875, 0.2258], ["Ge", 0.875, 0.625, 0.2258], ["Ge", 0.0, 0.25, 0.1806], ["Ge", 0.25, 0.0, 0.1806], ["Ge", 0.0, 0.75, 0.1806], ["Ge", 0.25, 0.5, 0.1806], ["Ge", 0.5, 0.25, 0.1806], ["Ge", 0.75, 0.0, 0.1806], ["Ge", 0.5, 0.75, 0.1806], ["Ge", 0.75, 0.5, 0.1806], ["Ge", 0.125, 0.125, 0.1355], ["Ge", 0.375, 0.375, 0.1355], ["Ge", 0.125, 0.625, 0.1355], ["Ge", 0.375, 0.875, 0.1355], ["Ge", 0.625, 0.125, 0.1355], ["Ge", 0.875, 0.375, 0.1355], ["Ge", 0.625, 0.625, 0.1355], ["Ge", 0.875, 0.875, 0.1355], ["Ge", 0.9911, 0.0056, 0.0881], ["Ge", 0.2481, 0.2551, 0.0901], ["Ge", 0.0021, 0.5016, 0.0911], ["Ge", 0.249, 0.7506, 0.0915], ["Ge", 0.5066, 0.9937, 0.0917], ["Ge", 0.7481, 0.2461, 0.0875], ["Ge", 0.4976, 0.5013, 0.0872], ["Ge", 0.7437, 0.7529, 0.0882], ["Ge", 0.1271, 0.3849, 0.0424], ["Ge", 0.3769, 0.1194, 0.053], ["Ge", 0.1207, 0.8743, 0.0492], ["Ge", 0.3704, 0.6347, 0.0417], ["Ge", 0.6167, 0.3663, 0.0421], ["Ge", 0.8626, 0.1202, 0.0351], ["Ge", 0.6123, 0.8699, 0.0383], ["Ge", 0.8706, 0.6212, 0.0477], ["Ge", 0.9794, 0.2805, 0.0008], ["Ge", 0.2579, 0.9932, 0.01], ["Ge", 0.9994, 0.7463, 0.0059], ["Ge", 0.2242, 0.5431, 0.9947], ["Ge", 0.4942, 0.222, 0.0009], ["Ge", 0.7018, 0.0093, 0.9865], ["Ge", 0.4527, 0.7798, 0.9901], ["Ge", 0.7621, 0.4823, 0.0034], ["O", 0.274, 0.554, 0.9415], ["O", 0.4653, 0.7379, 0.6512], ["O", 0.4591, 0.7257, 0.7442], ["O", 0.7963, 0.7415, 0.5015], ["O", 0.4699, 0.9355, 0.5987], ["O", 0.4659, 0.9763, 0.502], ["Sc", 0.1372, 0.4708, 0.6323], ["Sc", 0.8201, 0.2484, 0.7641], ["Sc", 0.3549, 0.3501, 0.5482], ["O", 0.6918, 0.5682, 0.9648], ["O", 0.2029, 0.7919, 0.7078], ["O", 0.5886, 0.1464, 0.6472], ["O", 0.3265, 0.2021, 0.5883], ["Sc", 0.1342, 0.7518, 0.65], ["O", 0.487, 0.2285, 0.7333], ["O", 0.0991, 0.6414, 0.9788], ["O", 0.8224, 0.7285, 0.5878], ["Sc", 0.4805, 0.1548, 0.9067], ["O", 0.7104, 0.9381, 0.9362], ["Sc", 0.6012, 0.4105, 0.8379], ["O", 0.8703, 0.2108, 0.8894], ["O", 0.3514, 0.4841, 0.7319], ["Sc", 0.5739, 0.8448, 0.8972], ["O", 0.3557, 0.7069, 0.5707], ["O", 0.3521, 0.8975, 0.9797], ["Sc", 0.3777, 0.3435, 0.6964], ["O", 0.8913, 0.9375, 0.7422], ["O", 0.9652, 0.5831, 0.813], ["Si", 0.9656, 0.3768, 0.7085], ["O", 0.0658, 0.4876, 0.8883], ["Si", 0.5729, 0.4101, 0.6083], ["O", 0.5841, 0.9519, 0.7485], ["O", 0.8782, 0.1269, 0.8054], ["O", 0.9372, 0.822, 0.9641], ["O", 0.4555, 0.3323, 0.8062], ["O", 0.2861, 0.4335, 0.8657], ["Sc", 0.2413, 0.9926, 0.6819], ["O", 0.2823, 0.2657, 0.7587], ["Sc", 0.6815, 0.9073, 0.5957], ["O", 0.2357, 0.6435, 0.7816], ["Si", 0.2274, 0.749, 0.8189], ["O", 0.1421, 0.0187, 0.7297], ["Sc", 0.4005, 0.5936, 0.6167], ["O", 0.2659, 0.8708, 0.6317], ["Sc", 0.5843, 0.8105, 0.7089], ["O", 0.1354, 0.04, 0.8946], ["Si", 0.9374, 0.6397, 0.5828], ["O", 0.1867, 0.098, 0.9804], ["O", 0.8694, 0.0987, 0.6491], ["Si", 0.4094, 0.8664, 0.6391], ["Si", 0.4108, 0.2226, 0.7776], ["Sc", 0.4435, 0.8386, 0.5397], ["O", 0.7215, 0.1744, 0.7182], ["O", 0.242, 0.6838, 0.8659], ["O", 0.6556, 0.1118, 0.4721], ["O", 0.9821, 0.6813, 0.7383], ["O", 0.8107, 0.2701, 0.4991], ["Sc", 0.7966, 0.1018, 0.5353], ["O", 0.8352, 0.9534, 0.5697], ["O", 0.6827, 0.5433, 0.8042], ["Sc", 0.9918, 0.2046, 0.6224], ["Sc", 0.3258, 0.4578, 0.7965], ["O", 0.6892, 0.7103, 0.7435], ["O", 0.8938, 0.9572, 0.8638], ["Sc", 0.7329, 0.1733, 0.8522], ["O", 0.0527, 0.3591, 0.5932], ["O", 0.0859, 0.7891, 0.8114], ["Sc", 0.8559, 0.8387, 0.909], ["O", 0.8913, 0.2059, 0.5713], ["O", 0.1198, 0.1276, 0.4702], ["Sc", 0.5075, 0.1335, 0.5934], ["Sc", 0.8575, 0.9494, 0.6801], ["O", 0.9128, 0.3256, 0.6649], ["Sc", 0.6971, 0.6394, 0.5512], ["Sc", 0.3932, 0.569, 0.888], ["Sc", 0.1903, 0.182, 0.9254], ["O", 0.2995, 0.276, 0.4972], ["O", 0.2735, 0.4885, 0.5774], ["O", 0.6045, 0.786, 0.5552], ["Sc", 0.999, 0.1043, 0.8591], ["O", 0.0209, 0.6131, 0.6239], ["O", 0.8694, 0.3863, 0.9781], ["Sc", 0.1308, 0.1664, 0.7615], ["O", 0.1461, 0.1159, 0.6361], ["Sc", 0.0712, 0.5505, 0.7621], ["Sc", 0.8147, 0.6124, 0.7684], ["Sc", 0.1217, 0.6378, 0.911], ["Sc", 0.9307, 0.367, 0.5451], ["O", 0.0926, 0.2773, 0.8714], ["Sc", 0.9124, 0.8414, 0.5332], ["O", 0.8488, 0.7718, 0.8117], ["O", 0.5585, 0.7957, 0.8364], ["O", 0.6202, 0.6126, 0.4796], ["O", 0.2379, 0.3324, 0.6533], ["O", 0.1418, 0.4235, 0.8058], ["Si", 0.6985, 0.5733, 0.9121], ["O", 0.9269, 0.9881, 0.4947], ["O", 0.4763, 0.9857, 0.8805], ["O", 0.4077, 0.2544, 0.9571], ["O", 0.7189, 0.3034, 0.8097], ["O", 0.3063, 0.8656, 0.8175], ["O", 0.5907, 0.1175, 0.9723], ["Si", 0.1476, 0.4025, 0.8573], ["O", 0.0102, 0.8631, 0.6703], ["O", 0.874, 0.4429, 0.7411], ["Sc", 0.7488, 0.2267, 0.6583], ["O", 0.4443, 0.5606, 0.8255], ["O", 0.0467, 0.2781, 0.951], ["Si", 0.9679, 0.7166, 0.8308], ["O", 0.8643, 0.5292, 0.5613], ["O", 0.0292, 0.4353, 0.4997], ["O", 0.7966, 0.4802, 0.8963], ["O", 0.6463, 0.0686, 0.5661], ["O", 0.696, 0.369, 0.6261], ["O", 0.0273, 0.7137, 0.5514], ["O", 0.0787, 0.4615, 0.7016], ["O", 0.2537, 0.6066, 0.6553], ["O", 0.1326, 0.0891, 0.815], ["Sc", 0.0454, 0.8478, 0.7366], ["O", 0.5949, 0.2559, 0.8784], ["Si", 0.2607, 0.2011, 0.6338], ["Sc", 0.321, 0.6598, 0.7188], ["O", 0.9951, 0.2597, 0.7378], ["O", 0.6704, 0.0197, 0.8274], ["Sc", 0.5155, 0.9539, 0.8104], ["O", 0.5726, 0.541, 0.5853], ["O", 0.5702, 0.5275, 0.8938], ["O", 0.478, 0.7383, 0.9366], ["O", 0.4021, 0.0955, 0.7996], ["O", 0.1542, 0.6198, 0.4698], ["O", 0.3225, 0.1705, 0.8834], ["Sc", 0.5589, 0.085, 0.7062], ["Sc", 0.9276, 0.3631, 0.9084], ["O", 0.4687, 0.4289, 0.6452], ["O", 0.9847, 0.7237, 0.8823], ["O", 0.431, 0.9413, 0.6828], ["O", 0.7222, 0.7137, 0.9015], ["Sc", 0.8186, 0.9526, 0.8025], ["O", 0.3446, 0.1481, 0.6711], ["O", 0.6935, 0.8939, 0.6611], ["Sc", 0.2661, 0.6131, 0.529], ["Sc", 0.5626, 0.6675, 0.7933], ["Sc", 0.2674, 0.0302, 0.8503], ["O", 0.4027, 0.5042, 0.5039], ["O", 0.5209, 0.3149, 0.5728], ["O", 0.3187, 0.764, 0.494]]}, "definitions": "The barrier for holes is the channel's valence edge less the insulator's, and that for electrons is the insulator's conduction edge less the channel's. By our own rule, the glass's valence edge passes over one filled level for every 20 anions, which in oxides usually puts it 0.2 to 0.7 eV under the highest, and with nitrogen can put it further. Its conduction edge passes over up to as many empty levels that are spread over fewer than ten atoms.", "run_times": ["r²SCAN and HSE06 on the channel's crystal in our DFT code (8 atoms): 44 s on 16 vCPUs (Intel Xeon).", "melt, quench and vibrations of the glass with PET-MAD, 6 runs (104 atoms): 2,207 to 3,698 s each on 4 vCPUs (AMD EPYC).", "r²SCAN relaxation of the glass in our DFT code, 6 runs (104 atoms): 106 to 353 s each on 16 vCPUs (AMD EPYC, Intel Xeon).", "levels of the glass in our DFT code, once with HSE06 and twice with dielectric-dependent PBE0, 6 runs (104 atoms): 241 to 476 s each on 16 vCPUs (AMD EPYC, Intel Xeon).", "melt and quench of the insulator on the channel with PET-MAD, 10 runs (234 atoms): 721 to 1,499 s each on 16 vCPUs (AMD EPYC, Intel Xeon).", "r²SCAN relaxation of the stack in our DFT code, 10 runs (234 atoms): 256 to 533 s each on 16 vCPUs (AMD EPYC, Intel Xeon)."]}